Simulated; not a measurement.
{"formula": "V3W3B4", "space_group": "Amm2", "property": "orbital make-up of the electronic states", "method": {"name": "r²SCAN, with Löwdin's projections of the states", "program": "our DFT code", "known_error": "In our tests on 61 crystals, our DFT code and VASP agreed within 0.05 eV on a centre and 1 point on a share nine times in ten, but another choice of orbitals often changes a share by 10 to 60% of itself, and typically moves a centre by 0.1 eV, or by 0.3 for an early metal's d and 0.7 for a metal's p."}, "notes": ["Our DFT code projects the states on free atoms' orbitals, made orthogonal by Löwdin's method, and our own script averages over energy, so counts and shares are approximate.", "A shell's centre is the mean energy of the middle 80% of its filled states, over all its element's atoms, and its marks are the means around their 10% and 90% points. Its count includes its share of the bonds, so a formally empty shell has one too.", "Energies are from the Fermi level, and states are counted down to −17 eV. A shell may have gaps between its marks, so its centre is a mean and needn't be a level. Weight in a distant band can pull a mark far out, and the centre too.", "Densities of states are of both spins, and are converged to about 5%, except beside narrow peaks and in dips. Those at the Fermi level are averaged over about 0.1 eV, so beside a steep edge they take in its tail.", "The rest of the states lies in shells that aren't named, such as most elements' outer s, or in no orbital, as between the atoms. Most metals' empty p shells aren't projected on, so their neighbours' counts and shares take in part of that weight.", "These states are calculated without spin–orbit coupling, which would split W 5d."], "structure": {"cell": {"a": 3.106, "b": 8.228, "c": 8.271}, "sites": [["V", "2a", 0, 0, 0], ["V", "4e", 0.5, 0.247, 0.0721], ["W", "2a", 0, 0, 0.6457], ["W", "4d", 0, 0.1789, 0.3222], ["B", "2b", 0.5, 0, 0.2052], ["B", "2b", 0.5, 0, 0.4364], ["B", "4e", 0.5, 0.1108, 0.8265]], "relaxed_in": "r²SCAN", "starting_structure": "a calculated one from the Alexandria database"}, "values": {"filled_shells": {"V 3d": {"electrons_per_atom": 3.9, "centre_eV": -2.59, "lower_mark_eV": -5.6, "upper_mark_eV": -0.7}, "W 5d": {"electrons_per_atom": 4.9, "centre_eV": -3.95, "lower_mark_eV": -7.7, "upper_mark_eV": -1.5}, "B 2p": {"electrons_per_atom": 2.6, "centre_eV": -4.83, "lower_mark_eV": -8.5, "upper_mark_eV": -2.4}}, "states_at_the_fermi_level_per_eV_per_atom": 0.46, "mean_states_per_eV_per_atom_in_ranges_from_the_fermi_level": {"−1.5 to 0 eV": 0.3, "−0.3 to 0 eV": 0.34, "0 to 0.3 eV": 0.46, "0 to 1.5 eV": 0.59}, "shares_at_the_fermi_level_percent": {"V 3d": 64, "W 5d": 26, "B 2p": 8, "the rest": 3}, "states_at_the_fermi_level_per_eV_per_atom_of_its_element": {"V 3d": 0.98, "W 5d": 0.4, "B 2p": 0.087}}, "ground_state": {"method": "r²SCAN", "program": "our DFT code", "energy_above_hull_meV_per_atom": 6, "magnetic_order": "none"}, "notes_on_the_results": {"notes": ["Within 1.5 eV of the Fermi level the density of states, per eV and atom and averaged over about 0.1 eV, is highest (0.78) at +1.20 eV. Within 1.5 eV of the Fermi level it is lowest (0.23) at −0.40 eV."]}, "run_times": {"this_property": ["Our DFT code, r²SCAN single point with density of states (10 atoms, 396 k-points, 2,541-point k-mesh for the density of states): 32 s on 16 vCPUs (AMD EPYC)."]}}